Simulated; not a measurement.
{"series": "In on C in 4H-SiC", "what_changes": "the dopant's concentration, and with it the shape of its ordered array", "about": "These values are gathered from the members' own records, and the series may have further members that aren't given here. A pair of members is compared in the methods that have both. The methods disagree on it if two put it in opposite orders, each by more than any stated margin, and it's otherwise too close to tell if one is within that margin. Signs are counted likewise. A percentage is null where the mean size is within the margin. Agreement between methods doesn't show that they're right.", "quantities": [{"quantity": "free electrons for each dopant, with holes negative", "methods_and_checks": ["Plane-wave PAW calculations in VASP 6.6.1 (our patched build) of ordered supercells with the undoped lattice, on r²SCAN's structures (with rVV10 in a layered host), with no spin–orbit coupling. Our own script unfolds their bands onto the host's."], "members": [{"member": "0.781% of the C sites (3.8×10²⁰ cm⁻³)", "note": "It takes the site C 2b, beside 4 Si (hexagonal). Another site or form lies close, and the other methods might prefer it. In r²SCAN, TASK and LAK it has a moment.", "r²SCAN": 0.0, "TASK": 0.0, "LAK": 0.0}, {"member": "1.56% of the C sites (7.6×10²⁰ cm⁻³)", "note": "It takes the site C 2b, beside 4 Si (hexagonal). Another site or form lies close, and the other methods might prefer it. In HSE06, r²SCAN, TASK and LAK it has a moment.", "HSE06": 0.0, "r²SCAN": 0.0, "TASK": 0.0, "LAK": 0.0}, {"member": "2.08% of the C sites (1.0×10²¹ cm⁻³)", "note": "It takes the site C 2b, beside 4 Si (hexagonal). Another site or form lies close, and the other methods might prefer it. In HSE06, r²SCAN, TASK and LAK it has a moment.", "HSE06": 0.0, "r²SCAN": 0.0, "TASK": 0.0, "LAK": 0.0}, {"member": "2.78% of the C sites (1.3×10²¹ cm⁻³)", "note": "It takes the site C 2b, beside 4 Si (hexagonal). Another site or form lies close, and the other methods might prefer it. In HSE06, r²SCAN, TASK and LAK it has a moment.", "HSE06": 0.0, "r²SCAN": 0.0, "TASK": 0.0, "LAK": 0.0}, {"member": "6.25% of the C sites (3.0×10²¹ cm⁻³)", "note": "It takes the site C 2b, beside 4 Si (hexagonal). The dopant's neighbours lie only 2.35 Å from the next dopant's, so this structure and its levels may be peculiar to this array. Another site or form lies close, and the other methods might prefer it. In HSE06, r²SCAN, TASK and LAK a band edge isn't well defined.", "HSE06": 0.0, "r²SCAN": 0.0, "TASK": 0.0, "LAK": 0.0}], "agreement": {"margin": 0.15, "all methods": {"on_each_member's_sign": {"agree": 0, "disagree": 0, "too_close_to_tell": 5}, "on_each_pair's_order": {"agree": 0, "disagree": 0, "too_close_to_tell": 10}}, "TASK against r²SCAN": {"on_each_member's_sign": {"agree": 0, "disagree": 0, "too_close_to_tell": 5}, "on_each_pair's_order": {"agree": 0, "disagree": 0, "too_close_to_tell": 10}, "mean_difference": 0.0, "mean_absolute_difference_as_percent_of_the_mean_size": null, "mean_absolute_difference_in_changes_between_members_as_percent_of_their_mean_size": null}, "LAK against r²SCAN": {"on_each_member's_sign": {"agree": 0, "disagree": 0, "too_close_to_tell": 5}, "on_each_pair's_order": {"agree": 0, "disagree": 0, "too_close_to_tell": 10}, "mean_difference": 0.0, "mean_absolute_difference_as_percent_of_the_mean_size": null, "mean_absolute_difference_in_changes_between_members_as_percent_of_their_mean_size": null}, "HSE06 against r²SCAN": {"on_each_member's_sign": {"agree": 0, "disagree": 0, "too_close_to_tell": 4}, "on_each_pair's_order": {"agree": 0, "disagree": 0, "too_close_to_tell": 6}, "mean_difference": 0.0, "mean_absolute_difference_as_percent_of_the_mean_size": null, "mean_absolute_difference_in_changes_between_members_as_percent_of_their_mean_size": null}}}, {"quantity": "the change in the gap between the host's band edges, at the undoped lattice, in eV", "methods_and_checks": ["Plane-wave PAW calculations in VASP 6.6.1 (our patched build) of ordered supercells with the undoped lattice, on r²SCAN's structures (with rVV10 in a layered host), with no spin–orbit coupling. Our own script unfolds their bands onto the host's. None of these functionals has the carriers' dynamical screening, which narrows a real doped crystal's gap, and only the hybrid has part of their exchange. The gap's narrowing by carriers missed our check: for Si in β-Ga₂O₃ and Zn in GaAs, HSE06 gave only about 12% of that inferred from measurements, and the meta-GGAs about 5%. For 11 isovalent dopants in tetrahedral hosts and In₂O₃, HSE06's change of gap, with the lattice free, always had the measured sign, and a median error of 0.02 eV, or 18% (15 to 34% in the meta-GGAs). It missed our check on the differences between one host's dopants. The array's shape matters. For 147 dopants in two shapes of cell, scaled to one concentration, r²SCAN's change of gap differed by a median of 0.012 eV (28% of it), and for one in ten by over 0.04 eV, or more than its own size. The edges are the host's own, at Γ and at M, and each is the mean of any states that the dopant splits, at one k-point of the cell. Its own states, a split-off one or another valley may lie further into the gap."], "members": [{"member": "0.781% of the C sites (3.8×10²⁰ cm⁻³)", "note": "It takes the site C 2b, beside 4 Si (hexagonal). Another site or form lies close, and the other methods might prefer it. In r²SCAN, TASK and LAK it has a moment.", "r²SCAN": 0.043, "TASK": 0.04, "LAK": 0.03}, {"member": "1.56% of the C sites (7.6×10²⁰ cm⁻³)", "note": "It takes the site C 2b, beside 4 Si (hexagonal). Another site or form lies close, and the other methods might prefer it. In HSE06, r²SCAN, TASK and LAK it has a moment.", "HSE06": 0.123, "r²SCAN": 0.123, "TASK": 0.118, "LAK": 0.1}, {"member": "2.08% of the C sites (1.0×10²¹ cm⁻³)", "note": "It takes the site C 2b, beside 4 Si (hexagonal). Another site or form lies close, and the other methods might prefer it. In HSE06, r²SCAN, TASK and LAK it has a moment.", "HSE06": 0.192, "r²SCAN": 0.194, "TASK": 0.189, "LAK": 0.163}, {"member": "2.78% of the C sites (1.3×10²¹ cm⁻³)", "note": "It takes the site C 2b, beside 4 Si (hexagonal). Another site or form lies close, and the other methods might prefer it. In HSE06, r²SCAN, TASK and LAK it has a moment.", "HSE06": 0.19, "r²SCAN": 0.187, "TASK": 0.168, "LAK": 0.133}, {"member": "6.25% of the C sites (3.0×10²¹ cm⁻³)", "note": "It takes the site C 2b, beside 4 Si (hexagonal). The dopant's neighbours lie only 2.35 Å from the next dopant's, so this structure and its levels may be peculiar to this array. Another site or form lies close, and the other methods might prefer it. In HSE06, r²SCAN, TASK and LAK a band edge isn't well defined."}], "agreement": {"margin": 0.01, "all methods": {"on_each_member's_sign": {"agree": 4, "disagree": 0}, "on_each_pair's_order": {"agree": 5, "disagree": 0, "too_close_to_tell": 1}}, "TASK against r²SCAN": {"on_each_member's_sign": {"agree": 4, "disagree": 0}, "on_each_pair's_order": {"agree": 5, "disagree": 0, "too_close_to_tell": 1}, "mean_difference": -0.008, "mean_absolute_difference_as_percent_of_the_mean_size": 5.9, "mean_absolute_difference_in_changes_between_members_as_percent_of_their_mean_size": 9.3}, "LAK against r²SCAN": {"on_each_member's_sign": {"agree": 4, "disagree": 0}, "on_each_pair's_order": {"agree": 5, "disagree": 0, "too_close_to_tell": 1}, "mean_difference": -0.0302, "mean_absolute_difference_as_percent_of_the_mean_size": 22.1, "mean_absolute_difference_in_changes_between_members_as_percent_of_their_mean_size": 25.3}, "HSE06 against r²SCAN": {"on_each_member's_sign": {"agree": 3, "disagree": 0}, "on_each_pair's_order": {"agree": 2, "disagree": 0, "too_close_to_tell": 1}, "mean_difference": 0.000333, "mean_absolute_difference_as_percent_of_the_mean_size": 1.0, "mean_absolute_difference_in_changes_between_members_as_percent_of_their_mean_size": 7.0}}}, {"quantity": "the change in the gap once the lattice is free, in eV", "methods_and_checks": ["Plane-wave PAW calculations in VASP 6.6.1 (our patched build) of ordered supercells with the undoped lattice, on r²SCAN's structures (with rVV10 in a layered host), with no spin–orbit coupling. Our own script unfolds their bands onto the host's. None of these functionals has the carriers' dynamical screening, which narrows a real doped crystal's gap, and only the hybrid has part of their exchange. The gap's narrowing by carriers missed our check: for Si in β-Ga₂O₃ and Zn in GaAs, HSE06 gave only about 12% of that inferred from measurements, and the meta-GGAs about 5%. For 11 isovalent dopants in tetrahedral hosts and In₂O₃, HSE06's change of gap, with the lattice free, always had the measured sign, and a median error of 0.02 eV, or 18% (15 to 34% in the meta-GGAs). It missed our check on the differences between one host's dopants. The array's shape matters. For 147 dopants in two shapes of cell, scaled to one concentration, r²SCAN's change of gap differed by a median of 0.012 eV (28% of it), and for one in ten by over 0.04 eV, or more than its own size. The edges are the host's own, at Γ and at M, and each is the mean of any states that the dopant splits, at one k-point of the cell. Its own states, a split-off one or another valley may lie further into the gap. To that is added the undoped host's change of gap, in r²SCAN, under the strain that would free the doped cell."], "members": [{"member": "0.781% of the C sites (3.8×10²⁰ cm⁻³)", "note": "It takes the site C 2b, beside 4 Si (hexagonal). Another site or form lies close, and the other methods might prefer it. In r²SCAN, TASK and LAK it has a moment.", "r²SCAN": 0.034, "TASK": 0.03, "LAK": 0.02}, {"member": "1.56% of the C sites (7.6×10²⁰ cm⁻³)", "note": "It takes the site C 2b, beside 4 Si (hexagonal). Another site or form lies close, and the other methods might prefer it. In HSE06, r²SCAN, TASK and LAK it has a moment.", "HSE06": 0.104, "r²SCAN": 0.105, "TASK": 0.099, "LAK": 0.081}, {"member": "2.08% of the C sites (1.0×10²¹ cm⁻³)", "note": "It takes the site C 2b, beside 4 Si (hexagonal). Another site or form lies close, and the other methods might prefer it. In HSE06, r²SCAN, TASK and LAK it has a moment.", "HSE06": 0.169, "r²SCAN": 0.17, "TASK": 0.165, "LAK": 0.139}, {"member": "2.78% of the C sites (1.3×10²¹ cm⁻³)", "note": "It takes the site C 2b, beside 4 Si (hexagonal). Another site or form lies close, and the other methods might prefer it. In HSE06, r²SCAN, TASK and LAK it has a moment.", "HSE06": 0.152, "r²SCAN": 0.149, "TASK": 0.13, "LAK": 0.095}, {"member": "6.25% of the C sites (3.0×10²¹ cm⁻³)", "note": "It takes the site C 2b, beside 4 Si (hexagonal). The dopant's neighbours lie only 2.35 Å from the next dopant's, so this structure and its levels may be peculiar to this array. Another site or form lies close, and the other methods might prefer it. In HSE06, r²SCAN, TASK and LAK a band edge isn't well defined."}], "agreement": {"margin": 0.01, "all methods": {"on_each_member's_sign": {"agree": 4, "disagree": 0}, "on_each_pair's_order": {"agree": 6, "disagree": 0}}, "TASK against r²SCAN": {"on_each_member's_sign": {"agree": 4, "disagree": 0}, "on_each_pair's_order": {"agree": 6, "disagree": 0}, "mean_difference": -0.0085, "mean_absolute_difference_as_percent_of_the_mean_size": 7.4, "mean_absolute_difference_in_changes_between_members_as_percent_of_their_mean_size": 10.2}, "LAK against r²SCAN": {"on_each_member's_sign": {"agree": 4, "disagree": 0}, "on_each_pair's_order": {"agree": 6, "disagree": 0}, "mean_difference": -0.0307, "mean_absolute_difference_as_percent_of_the_mean_size": 26.9, "mean_absolute_difference_in_changes_between_members_as_percent_of_their_mean_size": 28.1}, "HSE06 against r²SCAN": {"on_each_member's_sign": {"agree": 3, "disagree": 0}, "on_each_pair's_order": {"agree": 3, "disagree": 0}, "mean_difference": 0.000333, "mean_absolute_difference_as_percent_of_the_mean_size": 1.2, "mean_absolute_difference_in_changes_between_members_as_percent_of_their_mean_size": 6.2}}}, {"quantity": "the lattice's mean linear strain over the dopants' density, in Å³", "methods_and_checks": ["r²SCAN in VASP 6.6.1 (our patched build): the stress of an ordered supercell, relaxed at the undoped lattice, over the host's stiffness. Against measured lattices, for 17 dopants in Si, Ge, diamond, GaAs, GaSb and two oxides, the median error in the strain over the dopants' density was 0.25 Å³, or 9%, with every sign right, which passed our check. In those oxides, Nb's in SrTiO₃ was 1% too large, and Sn's in In₂O₃ 37% too small. It has no layered host."], "members": [{"member": "0.781% of the C sites (3.8×10²⁰ cm⁻³)", "note": "It takes the site C 2b, beside 4 Si (hexagonal). Another site or form lies close, and the other methods might prefer it. In r²SCAN, TASK and LAK it has a moment.", "r²SCAN": 7.58}, {"member": "1.56% of the C sites (7.6×10²⁰ cm⁻³)", "note": "It takes the site C 2b, beside 4 Si (hexagonal). Another site or form lies close, and the other methods might prefer it. In HSE06, r²SCAN, TASK and LAK it has a moment.", "r²SCAN": 7.6}, {"member": "2.08% of the C sites (1.0×10²¹ cm⁻³)", "note": "It takes the site C 2b, beside 4 Si (hexagonal). Another site or form lies close, and the other methods might prefer it. In HSE06, r²SCAN, TASK and LAK it has a moment.", "r²SCAN": 7.59}, {"member": "2.78% of the C sites (1.3×10²¹ cm⁻³)", "note": "It takes the site C 2b, beside 4 Si (hexagonal). Another site or form lies close, and the other methods might prefer it. In HSE06, r²SCAN, TASK and LAK it has a moment.", "r²SCAN": 7.62}, {"member": "6.25% of the C sites (3.0×10²¹ cm⁻³)", "note": "It takes the site C 2b, beside 4 Si (hexagonal). The dopant's neighbours lie only 2.35 Å from the next dopant's, so this structure and its levels may be peculiar to this array. Another site or form lies close, and the other methods might prefer it. In HSE06, r²SCAN, TASK and LAK a band edge isn't well defined.", "r²SCAN": 7.19}]}]}